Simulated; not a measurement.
{"step": "CC(CF3)O* → CF3CO* + C*", "face": "Ru(0001)", "about": "Part of a network of reactions for the thermal atomic layer deposition of Ru on itself. The slab was cut from the crystal at rev-vdW-DF2's lattice (a = 2.711, c = 4.276 Å), and is 6.4 Å thick, with its lowest 50% of atoms held. In rev-vdW-DF2's tests of this slab with Cl, CO and an adatom, a finer k-mesh than the energies' moved an energy of adsorption by up to 0.01 eV (0.5%), a wider cell (where the site was the same) by 0.01 eV (0.6%), and more held layers by 0.07 eV (3.3%), where the percentages are of those energies' mean size.", "method": "Plane-wave PAW DFT in our DFT code. rev-vdW-DF2 made the structures and vibrations, from starts that learned potentials proposed, and r²SCAN+rVV10, optB88-vdW and RPBE are single points on those structures. optB88-vdW is close kin to rev-vdW-DF2, so their agreement shows little, and RPBE has no dispersion, so it binds large fragments too weakly. A star marks what is adsorbed. Each fragment is alone in its cell on a clean face, where a film that grows is crowded and rough. Energies are electronic, with no zero-point energy unless they say so. The slab is Ru64, with its lowest 32 atoms held, in a cell of 1.02 nm² by 25 Å, with a dipole correction. Its k-mesh is 2×2 shifted for structures and 3×3 shifted for energies, which are extrapolated from a Gaussian smearing of 0.2 eV. Each energy had a search for lower electronic states. rev-vdW-DF2's also tested for a magnet, and the other methods have spin only where it found one. Wavenumbers are with the slab held still, so by the reduced mass the stretch of a bond to one of its atoms is too low, by up to about half where that atom is much the lighter. Reactants and products are each at their lowest found, and apart, from runs that aren't among those timed here. Atoms count as bonded within 1.22 times the sum of their covalent radii plus 0.1 Å, and hollows of different stacking aren't told apart.", "search": "The learned potential PET-MAD began 18 scans and 40 guesses with the bonds half made, and refined the lowest, which it also tried at 24 other places. Another learned potential climbed from 32 copies of the lowest tops. DFT tried 1 of the lowest paths, and a lower one may exist. Moves between sites and conformers are taken to be faster than the step. One calculator jumped between all these structures, which is the likely cause of any warning on its trajectory's energy.", "known_errors": ["Against 15 barriers of small molecules on Ru, Rh, Ir and NiAl, derived from measurements (three are those of functionals that match molecular beams, one of them RPBE), the mean absolute error was 0.41 eV (46% of the mean size) in rev-vdW-DF2, 0.50 (55%) in r²SCAN+rVV10, 0.35 (39%) in optB88-vdW and 0.16 (18%) in RPBE. On average rev-vdW-DF2 put the 7 from the gas 0.56 eV (77%) too low, the 5 splittings on the surface 0.29 eV (31%) too low and the 3 recombinations 0.28 eV (22%) too high. In rev-vdW-DF2, 29 differences between them of over 0.2 eV (0.87 on average) were 58% off, and 86% had the right sign. So rev-vdW-DF2 missed our pass mark (0.2 eV and 25%, with differences under 50% off and 85% right in sign). RPBE met it. Trends between faces are barely tested. No measured case had a halogen, a precursor or a large ligand, or was on Mo or a silicide.", "A random 162 steps were searched again on PET-MAD alone, about three times as hard and from another seed. In rev-vdW-DF2 its top was over 0.1 eV lower (about 14% of a typical barrier) in 24, and that much higher in 11. Only 10 of the lower ones were converged saddles that lead to the products, and those were at most 0.5 eV lower.", "As a test of the program alone, VASP made r²SCAN+rVV10 single points on the same structures for 1099 steps of smaller fragments without spin. Its barriers differed from our DFT code's by a mean 0.004 eV (0.6% of their mean size), and by at most 0.03."], "outcome": "The top is a saddle that was converged on DFT's forces, with a negative curvature along its mode. DFT relaxations from its two sides gave the structures before and after it. Those could stop at 0.05 eV/Å, so either may be a shelf and no true minimum.", "top_above_the_reactants_eV": {"rev-vdW-DF2": 0.58, "r²SCAN+rVV10": 0.55, "optB88-vdW": 0.59, "RPBE": 0.57, "range": "0.04 eV, 7% of their mean size (0.04 eV without RPBE)"}, "reaction_energy_eV": {"rev-vdW-DF2": -0.09, "r²SCAN+rVV10": -0.19, "optB88-vdW": -0.08, "RPBE": 0.03, "range": "0.22 eV, of values near zero (0.11 eV without RPBE)", "signs": "too near zero to tell"}, "rates": {"about": "By transition-state theory, at kT/h over the highest in free energy of the top and the two sides, with no tunnelling, diffusion or count of equivalent paths. Where two fragments meet, a constant is per site, and is to be multiplied by both coverages. The adsorbate's atoms vibrate harmonically on a rigid slab, with imaginary modes and those under 50 cm⁻¹ raised to that, which understates the entropy of what is loosely bound.", "°C": [200, 300, 400], "forward": {"rev-vdW-DF2_zero_point_change_to_the_top_eV": -0.04, "rev-vdW-DF2_prefactor_over_the_top_at_300_°C_per_s": "5.7e+12", "log10_rate_constant_per_s": {"rev-vdW-DF2": [7.0, 8.0, 8.7], "r²SCAN+rVV10": [7.2, 8.2, 8.9], "optB88-vdW": [6.8, 7.9, 8.7], "RPBE": [7.1, 8.1, 8.8], "range": [0.4, 0.3, 0.2], "range_without_RPBE": [0.4, 0.3, 0.2]}}, "backward": {"rev-vdW-DF2_zero_point_change_to_the_top_eV": 0.01, "rev-vdW-DF2_prefactor_over_the_top_at_300_°C_per_s": "3.9e+12", "log10_rate_constant_per_s": {"rev-vdW-DF2": [5.4, 6.6, 7.5], "r²SCAN+rVV10": [4.5, 5.9, 6.9], "optB88-vdW": [5.4, 6.6, 7.5], "RPBE": [6.8, 7.8, 8.5], "range": [2.3, 1.9, 1.6], "range_without_RPBE": [0.9, 0.7, 0.6]}}}, "in_rev-vdW-DF2": {"apart": {"CC(CF3)O*": "C to 3 Ru; C to 1 Ru; O to 1 Ru", "C*": "C to 3 Ru", "CF3CO*": "O to 1 Ru; C to 2 Ru"}, "along_the_path": {"before": {"eV_against_the_top_on_the_structures_mesh": -0.6, "parting_C1–C2_Å": 1.45, "bonded": "C to 3 Ru; C to 1 Ru; O to 1 Ru"}, "top": {"eV_against_the_top_on_the_structures_mesh": 0.0, "parting_C1–C2_Å": 2.0, "bonded": "C to 3 Ru; C to 1 Ru; O to 1 Ru"}, "after": {"eV_against_the_top_on_the_structures_mesh": -0.61, "parting_C1–C2_Å": 2.97, "bonded": "C to 3 Ru; C to 2 Ru; O to 1 Ru"}}, "at_the_top": {"bonds_to_the_slab_Å": {"C1–Ru(s)": [1.93, 1.94, 2.03], "C2–Ru(s)": [2.04], "O3–Ru(s)": [2.14]}, "own_bonds_Å": {"C2–O3": 1.27, "C2–C4": 1.54, "C4–F5": 1.35, "C4–F6": 1.36, "C4–F7": 1.35}, "bader_charge_e": -1.04, "bader_charges_e": {"C1": -0.59, "C2": 0.69, "O3": -1.04, "C4": 1.78, "F5": -0.64, "F6": -0.62, "F7": -0.61}, "work_function_eV": {"clean": 5.3, "with_it": 5.71}, "d_band_centre_of_the_bonded_atoms_when_clean_eV": -1.46, "largest_move_of_a_slab_atom_Å": 0.13, "wavenumbers_cm-1": "262i 35 52 63 152 211 244 296 387 449 454 508 534 552 615 701 884 1069 1121 1175 1331", "structure_Å": "C1 0.00 0.00 1.13; C2 -1.80 -0.25 1.97; O3 -2.46 0.83 2.08; C4 -1.63 -1.05 3.27; F5 -0.74 -2.06 3.14; F6 -2.82 -1.59 3.60; F7 -1.23 -0.26 4.29; Ru(s) -1.47 -0.91 0.06; Ru(s) 1.36 -0.91 0.09; Ru(s) -0.02 1.59 0.04; Ru(s) -2.78 1.47 0.06"}}, "run_times": ["a search for a fragment's poses with the learned potential PET-MAD (71 atoms): 706 s on 16 vCPUs (Intel Xeon).", "a search for a step's saddles with the learned potential PET-MAD (71 atoms): 1,433 s on 16 vCPUs (AMD EPYC).", "rev-vdW-DF2 search for a saddle and its ends in our DFT code, with the learned potential PET-MAD choosing the steps (71 atoms): 822 s on 16 vCPUs (Intel Xeon).", "rev-vdW-DF2 relaxation of a slab in our DFT code (64 atoms): 29 s on 16 vCPUs (AMD EPYC).", "rev-vdW-DF2 single point on a slab in our DFT code, with a search for lower electronic states, 3 runs (64 to 71 atoms): 18 to 333 s each on 16 vCPUs (AMD EPYC, Intel Xeon).", "r²SCAN+rVV10 single point on a slab in our DFT code, with a search for lower electronic states, 2 runs (64 to 71 atoms): 115 to 462 s each on 16 vCPUs (AMD EPYC, Intel Xeon).", "optB88-vdW single point on a slab in our DFT code, with a search for lower electronic states, 2 runs (64 to 71 atoms): 35 to 105 s each on 16 vCPUs (AMD EPYC, Intel Xeon).", "RPBE single point on a slab in our DFT code, with a search for lower electronic states, 2 runs (64 to 71 atoms): 31 to 61 s each on 16 vCPUs (AMD EPYC, Intel Xeon).", "searches for saddles and their ends with a learned potential, and not DFT (71 atoms): 28 s on one shared H100.", "rev-vdW-DF2 force constants of an adsorbate by finite differences in our DFT code, 2 runs (71 atoms): 230 to 883 s each on 16 vCPUs (AMD EPYC, Intel Xeon)."]}